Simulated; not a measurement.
{"formula": "CuPt2S4", "space_group": "P2/m", "property": "self-trapping of a carrier as a small polaron", "of": {"carrier": "hole"}, "method": {"name": "r²SCAN supercell at one k-point, searched from several distortions in PBEsol, with the carrier's self-interaction avoided by taking its energy from an orbital of the distorted, neutral cell and its forces from a run with a twentieth of it", "program": "VASP 6.6.1, with our DFT code for the permittivities", "known_error": "In 34 cases in oxides and halides, of which only three were free holes, it agreed with measurement on whether a carrier traps itself."}, "notes": ["Only a few of the crystal's bonds and sites were distorted, so a trap elsewhere isn't ruled out.", "The values leave out spin–orbit coupling.", "The remaining notes are on the crystal's structure and ground state.", "r²SCAN puts Cu's and Ag's filled d levels too high, so such a compound's gap is typically 0.6 to 1.1 eV too narrow, and can close."], "structure": {"cell": {"a": 6.23, "b": 6.931, "c": 6.417, "beta": 115.22}, "sites": [["Cu", "2m", 0.1612, 0, 0.3577], ["Pt", "1b", 0, 0.5, 0], ["Pt", "1h", 0.5, 0.5, 0.5], ["Pt", "2j", 0.5, 0.2484, 0], ["S", "2m", 0.2468, 0, 0.755], ["S", "2n", 0.2366, 0.5, 0.783], ["S", "4o", 0.2834, 0.2676, 0.2308]], "relaxed_in": "r²SCAN", "starting_structure": "a calculated one from the Materials Project"}, "values": {"trapping_energy_eV": 0.0}, "ground_state": {"method": "r²SCAN", "program": "our DFT code", "energy_above_hull_meV_per_atom": 0, "magnetic_order": "none"}, "notes_on_the_results": {"notes": ["The supercell has 56 atoms, and its images lie 9.7 Å apart. In that cell, at one mean-value k-point, away from Γ, VASP relaxed four starting distortions with PBEsol, in which none bound the hole, and then the likeliest of them with r²SCAN. In r²SCAN, at that k-point, the undistorted cell's highest filled orbital is 46% on Cu, 38% on S and 16% on Pt, counting only what lies within spheres about the atoms.", "No self-trapped hole was found. From the likeliest starting structure it spread too far to count as localised in both functionals, even when the forces that it exerts on the atoms were artificially increased. So the trapping energy is given as 0. A large polaron, wider than the cell, isn't ruled out.", "A starting distortion around a single atom was calculated for Cu and S, and for no other element. A lower state may have been missed, since the starting structures covered none of the three sites of Pt."]}, "run_times": {"this_property": ["Our DFT code, r²SCAN single point (14 atoms, 40 k-points): 9 s on 4 vCPUs (AMD EPYC).", "Our DFT code, r²SCAN DFPT Γ-point phonons, permittivity and Born charges with their ground state (14 atoms, 168 k-points, further k-points of its own for the field's response): 4.8 min on 16 vCPUs (AMD EPYC)."]}}